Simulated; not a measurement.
{"material": "amorphous Al₀.₅Si₀.₅O₁.₅N₀.₁₇ on 4H-SiC", "family": "amorphous insulators on GaN and silicon carbide", "design": {"channel": "4H-SiC", "host": "Al", "guest": "Si", "share": 0.5, "nitrogen": 0.1}, "what": "one periodic stack of amorphous Al₀.₅Si₀.₅O₁.₅N₀.₁₇ and 4H-SiC(0001), with two interfaces", "formula": "Al21C120H24N7O75Si141", "method": "Quenched from the melt with the learned potential PET-MAD, and partly relaxed in r²SCAN with the channel's inner planes held. The barriers use this stack's line-up, HSE06 edges for the channel, and dielectric-dependent PBE0 edges for the vibrating glass. The channel is two mirrored halves, whose backs are capped with hydrogen and face each other across a gap.", "check_against_measurements": {"summary": "Barriers for holes were compared with 18 photoemission values from three groups, mostly of simple oxides on GaN. A change of insulator within one group's values was 0.63 eV off, against 1.03 eV for predicting no change, but among the metal oxides alone it was hardly better than predicting no change. Barriers for electrons failed the same check (1.6 eV off, no better than no change), and oxynitrides, the interface's own dipole and the other properties are unchecked.", "properties": {"barrier for holes": {"bar": "missed, with an error in a change of 0.63 eV, where 0.5 was allowed and predicting no change gives 1.03", "least_change_taken_as_resolved": "0.65 eV"}}, "failed": {"barrier for electrons": "an error in a change of 1.63 eV, against a bar of 0.50 and 1.60 for predicting no change"}}, "known_limit": "Against 12 measured cases on GaN and SiC, ten of this method's conduction edges were within about 0.8 eV, as often high as low. MgO's was about 3 eV too low, and that of an oxide of Al and Ti 1.5 eV too high. So a change in the barrier for electrons between insulators was no better than predicting none.", "caveats": ["By our own rule, a cell is partly crystallised if its cations' strongest Bragg peak is over half a perfect crystal's. Glassy ones have 0.15 to 0.4 of it, and some lie between.", "The hybrid's gaps of these glasses can miss those of real films by about 2 eV either way. Silica's is 9.9 eV against a measured 8.9 (Afanas'ev and Stesmans, 2000), and MgO's barriers on GaN are 2.3 eV for holes and 0.1 for electrons, against a measured 1.2 and 2.8 (Supardan and colleagues, 2019)."], "against_photoemission": "This very pair wasn't compared. In the check's Al₂O₃ on 4H-SiC, the insulator's conduction edge over the channel's valence edge is 0.82 eV below one group's measured value, and the barrier for holes is 0.71 eV above one group's measured value. In the check's Al₂Hf₂O₇ on 4H-SiC, the insulator's conduction edge over the channel's valence edge is 0.24 eV below one group's measured value, and the barrier for holes is 1.01 eV above one group's measured value. In the check's SiO₂ on 4H-SiC, the insulator's conduction edge over the channel's valence edge is 0.13 eV above one group's measured value, and the barrier for holes is 0.88 eV above one group's measured value. Nitrogen moves the valence edge, and this design may miss by another amount.", "quench_ps": 13.8, "partly_crystallised": false, "strongest_bragg_peak_of_the_cations": 0.175, "barriers_ev": {"electrons": 1.796, "holes": 2.555}, "r2scan_gap_at_one_k_point_ev": 2.281, "largest_force_left_ev_angstrom": 0.048, "structure_from_learned_potential": {"lattice_angstrom": [[9.228, 5.328, 0.0], [-9.228, 5.328, 0.0], [0.0, 0.0, 45.135]], "sites_fractional": [["Si", 0.9986, 0.4961, 0.6073], ["Si", 0.1665, 0.8326, 0.6067], ["Si", 0.9979, 0.9968, 0.6065], ["Si", 0.1596, 0.3273, 0.6082], ["Si", 0.3323, 0.6671, 0.6061], ["Si", 0.3301, 0.1658, 0.6071], ["Si", 0.4987, 0.5027, 0.6054], ["Si", 0.6655, 0.8368, 0.6081], ["Si", 0.4945, 0.9966, 0.6062], ["Si", 0.6613, 0.3413, 0.6097], ["Si", 0.8389, 0.6697, 0.6064], ["Si", 0.8354, 0.1643, 0.6083], ["C", 0.1634, 0.6643, 0.5932], ["C", 0.3308, 0.9995, 0.5926], ["C", 0.1637, 0.1655, 0.5933], ["C", 0.3277, 0.4974, 0.5941], ["C", 0.4988, 0.8327, 0.5923], ["C", 0.4972, 0.3337, 0.5929], ["C", 0.6693, 0.6702, 0.5937], ["C", 0.8325, 0.9997, 0.593], ["C", 0.6659, 0.1695, 0.5971], ["C", 0.8323, 0.4983, 0.594], ["C", 0.0029, 0.8347, 0.5926], ["C", 0.9973, 0.3311, 0.5933], ["Si", 0.1658, 0.6662, 0.5513], ["Si", 0.3325, 0.9997, 0.5511], ["Si", 0.1661, 0.1667, 0.5515], ["Si", 0.3317, 0.4991, 0.5516], ["Si", 0.5, 0.8331, 0.551], ["Si", 0.4998, 0.3332, 0.5513], ["Si", 0.6675, 0.6679, 0.5516], ["Si", 0.8331, 0.0, 0.5514], ["Si", 0.6668, 0.1677, 0.5525], ["Si", 0.8328, 0.4991, 0.5517], ["Si", 0.0009, 0.8339, 0.551], ["Si", 0.9995, 0.3326, 0.5514], ["C", 0.1667, 0.5, 0.5375], ["C", 0.3333, 0.8333, 0.5375], ["C", 0.1667, 1.0, 0.5375], ["C", 0.3333, 0.3333, 0.5375], ["C", 0.5, 0.6667, 0.5375], ["C", 0.5, 0.1667, 0.5375], ["C", 0.6667, 0.5, 0.5375], ["C", 0.8333, 0.8333, 0.5375], ["C", 0.6667, 1.0, 0.5375], ["C", 0.8333, 0.3333, 0.5375], ["C", 0.0, 0.6667, 0.5375], ["C", 0.0, 0.1667, 0.5375], ["Si", 0.1667, 0.5, 0.4956], ["Si", 0.3333, 0.8333, 0.4956], ["Si", 0.1667, 1.0, 0.4956], ["Si", 0.3333, 0.3333, 0.4956], ["Si", 0.5, 0.6667, 0.4956], ["Si", 0.5, 0.1667, 0.4956], ["Si", 0.6667, 0.5, 0.4956], ["Si", 0.8333, 0.8333, 0.4956], ["Si", 0.6667, 1.0, 0.4956], ["Si", 0.8333, 0.3333, 0.4956], ["Si", 0.0, 0.6667, 0.4956], ["Si", 0.0, 0.1667, 0.4956], ["C", 0.1667, 0.6667, 0.4816], ["C", 0.3333, 0.0, 0.4816], ["C", 0.1667, 0.1667, 0.4816], ["C", 0.3333, 0.5, 0.4816], ["C", 0.5, 0.8333, 0.4816], ["C", 0.5, 0.3333, 0.4816], ["C", 0.6667, 0.6667, 0.4816], ["C", 0.8333, 0.0, 0.4816], ["C", 0.6667, 0.1667, 0.4816], ["C", 0.8333, 0.5, 0.4816], ["C", 0.0, 0.8333, 0.4816], ["C", 0.0, 0.3333, 0.4816], ["Si", 0.1667, 0.6667, 0.4398], ["Si", 0.3333, 0.0, 0.4398], ["Si", 0.1667, 0.1667, 0.4398], ["Si", 0.3333, 0.5, 0.4398], ["Si", 0.5, 0.8333, 0.4398], ["Si", 0.5, 0.3333, 0.4398], ["Si", 0.6667, 0.6667, 0.4398], ["Si", 0.8333, 0.0, 0.4398], ["Si", 0.6667, 0.1667, 0.4398], ["Si", 0.8333, 0.5, 0.4398], ["Si", 0.0, 0.8333, 0.4398], ["Si", 0.0, 0.3333, 0.4398], ["C", 1.0, 0.5, 0.426], ["C", 0.1667, 0.8333, 0.426], ["C", 0.0, 0.0, 0.426], ["C", 0.1667, 0.3333, 0.426], ["C", 0.3333, 0.6667, 0.426], ["C", 0.3333, 0.1667, 0.426], ["C", 0.5, 0.5, 0.426], ["C", 0.6667, 0.8333, 0.426], ["C", 0.5, 1.0, 0.426], ["C", 0.6667, 0.3333, 0.426], ["C", 0.8333, 0.6667, 0.426], ["C", 0.8333, 0.1667, 0.426], ["Si", 1.0, 0.5, 0.384], ["Si", 0.1667, 0.8333, 0.384], ["Si", 0.0, 0.0, 0.384], ["Si", 0.1667, 0.3333, 0.384], ["Si", 0.3333, 0.6667, 0.384], ["Si", 0.3333, 0.1667, 0.384], ["Si", 0.5, 0.5, 0.384], ["Si", 0.6667, 0.8333, 0.384], ["Si", 0.5, 1.0, 0.384], ["Si", 0.6667, 0.3333, 0.384], ["Si", 0.8333, 0.6667, 0.384], ["Si", 0.8333, 0.1667, 0.384], ["C", 0.1667, 0.6667, 0.37], ["C", 0.3333, 0.0, 0.37], ["C", 0.1667, 0.1667, 0.37], ["C", 0.3333, 0.5, 0.37], ["C", 0.5, 0.8333, 0.37], ["C", 0.5, 0.3333, 0.37], ["C", 0.6667, 0.6667, 0.37], ["C", 0.8333, 0.0, 0.37], ["C", 0.6667, 0.1667, 0.37], ["C", 0.8333, 0.5, 0.37], ["C", 0.0, 0.8333, 0.37], ["C", 0.0, 0.3333, 0.37], ["H", 0.1667, 0.6667, 0.3463], ["H", 0.3333, 0.0, 0.3463], ["H", 0.1667, 0.1667, 0.3463], ["H", 0.3333, 0.5, 0.3463], ["H", 0.5, 0.8333, 0.3463], ["H", 0.5, 0.3333, 0.3463], ["H", 0.6667, 0.6667, 0.3463], ["H", 0.8333, 0.0, 0.3463], ["H", 0.6667, 0.1667, 0.3463], ["H", 0.8333, 0.5, 0.3463], ["H", 0.0, 0.8333, 0.3463], ["H", 0.0, 0.3333, 0.3463], ["Si", 0.9998, 0.5066, 0.9989], ["Si", 0.1684, 0.8347, 0.999], ["Si", 0.0048, 0.0018, 1.0], ["Si", 0.1708, 0.342, 0.9985], ["Si", 0.3344, 0.6756, 0.0012], ["Si", 0.3359, 0.1738, 0.0063], ["Si", 0.5021, 0.517, 0.999], ["Si", 0.6703, 0.842, 0.9996], ["Si", 0.509, 0.0124, 0.9994], ["Si", 0.6732, 0.3459, 0.0002], ["Si", 0.8413, 0.679, 0.0002], ["Si", 0.839, 0.1708, 0.9982], ["C", 0.1669, 0.6706, 0.0143], ["C", 0.3369, 0.0057, 0.013], ["C", 0.1686, 0.173, 0.0134], ["C", 0.3341, 0.5068, 0.0141], ["C", 0.5044, 0.8429, 0.014], ["C", 0.5025, 0.3434, 0.0125], ["C", 0.672, 0.6758, 0.0136], ["C", 0.8382, 0.0046, 0.0136], ["C", 0.6733, 0.1771, 0.0132], ["C", 0.8362, 0.5091, 0.0145], ["C", 0.0068, 0.8394, 0.0147], ["C", 0.0031, 0.3391, 0.0124], ["Si", 0.1659, 0.6667, 0.0557], ["Si", 0.3337, 0.0001, 0.0561], ["Si", 0.1663, 0.1677, 0.0562], ["Si", 0.333, 0.5012, 0.0557], ["Si", 0.5013, 0.8353, 0.0557], ["Si", 0.5008, 0.3356, 0.056], ["Si", 0.6677, 0.6686, 0.0556], ["Si", 0.8337, 0.0003, 0.0555], ["Si", 0.6686, 0.1685, 0.0553], ["Si", 0.8342, 0.5016, 0.0558], ["Si", 0.0007, 0.8335, 0.056], ["Si", 0.0005, 0.3346, 0.0549], ["C", 0.1667, 0.5, 0.0696], ["C", 0.3333, 0.8333, 0.0696], ["C", 0.1667, 1.0, 0.0696], ["C", 0.3333, 0.3333, 0.0696], ["C", 0.5, 0.6667, 0.0696], ["C", 0.5, 0.1667, 0.0696], ["C", 0.6667, 0.5, 0.0696], ["C", 0.8333, 0.8333, 0.0696], ["C", 0.6667, 1.0, 0.0696], ["C", 0.8333, 0.3333, 0.0696], ["C", 0.0, 0.6667, 0.0696], ["C", 0.0, 0.1667, 0.0696], ["Si", 0.1667, 0.5, 0.1116], ["Si", 0.3333, 0.8333, 0.1116], ["Si", 0.1667, 1.0, 0.1116], ["Si", 0.3333, 0.3333, 0.1116], ["Si", 0.5, 0.6667, 0.1116], ["Si", 0.5, 0.1667, 0.1116], ["Si", 0.6667, 0.5, 0.1116], ["Si", 0.8333, 0.8333, 0.1116], ["Si", 0.6667, 1.0, 0.1116], ["Si", 0.8333, 0.3333, 0.1116], ["Si", 0.0, 0.6667, 0.1116], ["Si", 0.0, 0.1667, 0.1116], ["C", 0.1667, 0.6667, 0.1255], ["C", 0.3333, 0.0, 0.1255], ["C", 0.1667, 0.1667, 0.1255], ["C", 0.3333, 0.5, 0.1255], ["C", 0.5, 0.8333, 0.1255], ["C", 0.5, 0.3333, 0.1255], ["C", 0.6667, 0.6667, 0.1255], ["C", 0.8333, 0.0, 0.1255], ["C", 0.6667, 0.1667, 0.1255], ["C", 0.8333, 0.5, 0.1255], ["C", 0.0, 0.8333, 0.1255], ["C", 0.0, 0.3333, 0.1255], ["Si", 0.1667, 0.6667, 0.1674], ["Si", 0.3333, 0.0, 0.1674], ["Si", 0.1667, 0.1667, 0.1674], ["Si", 0.3333, 0.5, 0.1674], ["Si", 0.5, 0.8333, 0.1674], ["Si", 0.5, 0.3333, 0.1674], ["Si", 0.6667, 0.6667, 0.1674], ["Si", 0.8333, 0.0, 0.1674], ["Si", 0.6667, 0.1667, 0.1674], ["Si", 0.8333, 0.5, 0.1674], ["Si", 0.0, 0.8333, 0.1674], ["Si", 0.0, 0.3333, 0.1674], ["C", 1.0, 0.5, 0.1812], ["C", 0.1667, 0.8333, 0.1812], ["C", 0.0, 0.0, 0.1812], ["C", 0.1667, 0.3333, 0.1812], ["C", 0.3333, 0.6667, 0.1812], ["C", 0.3333, 0.1667, 0.1812], ["C", 0.5, 0.5, 0.1812], ["C", 0.6667, 0.8333, 0.1812], ["C", 0.5, 1.0, 0.1812], ["C", 0.6667, 0.3333, 0.1812], ["C", 0.8333, 0.6667, 0.1812], ["C", 0.8333, 0.1667, 0.1812], ["Si", 1.0, 0.5, 0.2231], ["Si", 0.1667, 0.8333, 0.2231], ["Si", 0.0, 0.0, 0.2231], ["Si", 0.1667, 0.3333, 0.2231], ["Si", 0.3333, 0.6667, 0.2231], ["Si", 0.3333, 0.1667, 0.2231], ["Si", 0.5, 0.5, 0.2231], ["Si", 0.6667, 0.8333, 0.2231], ["Si", 0.5, 1.0, 0.2231], ["Si", 0.6667, 0.3333, 0.2231], ["Si", 0.8333, 0.6667, 0.2231], ["Si", 0.8333, 0.1667, 0.2231], ["C", 0.1667, 0.6667, 0.2371], ["C", 0.3333, 0.0, 0.2371], ["C", 0.1667, 0.1667, 0.2371], ["C", 0.3333, 0.5, 0.2371], ["C", 0.5, 0.8333, 0.2371], ["C", 0.5, 0.3333, 0.2371], ["C", 0.6667, 0.6667, 0.2371], ["C", 0.8333, 0.0, 0.2371], ["C", 0.6667, 0.1667, 0.2371], ["C", 0.8333, 0.5, 0.2371], ["C", 0.0, 0.8333, 0.2371], ["C", 0.0, 0.3333, 0.2371], ["H", 0.1667, 0.6667, 0.2608], ["H", 0.3333, 0.0, 0.2608], ["H", 0.1667, 0.1667, 0.2608], ["H", 0.3333, 0.5, 0.2608], ["H", 0.5, 0.8333, 0.2608], ["H", 0.5, 0.3333, 0.2608], ["H", 0.6667, 0.6667, 0.2608], ["H", 0.8333, 0.0, 0.2608], ["H", 0.6667, 0.1667, 0.2608], ["H", 0.8333, 0.5, 0.2608], ["H", 0.0, 0.8333, 0.2608], ["H", 0.0, 0.3333, 0.2608], ["Al", 0.9817, 0.1301, 0.8922], ["O", 0.618, 0.0698, 0.6891], ["O", 0.3767, 0.2911, 0.9412], ["O", 0.1486, 0.2076, 0.9086], ["O", 0.061, 0.6329, 0.7977], ["Si", 0.3981, 0.4883, 0.7598], ["O", 0.9267, 0.6258, 0.7464], ["Si", 0.5356, 0.323, 0.8563], ["O", 0.1776, 0.5663, 0.6922], ["N", 0.4468, 0.3698, 0.6921], ["Si", 0.4692, 0.0172, 0.7076], ["Al", 0.9475, 0.2514, 0.734], ["O", 0.5928, 0.6833, 0.9099], ["O", 0.8897, 0.4844, 0.9038], ["Si", 0.1357, 0.2667, 0.7831], ["O", 0.8948, 0.2286, 0.8932], ["Al", 0.6872, 0.9648, 0.6743], ["O", 0.0011, 0.484, 0.6441], ["O", 0.6419, 0.0099, 0.9153], ["O", 0.9788, 0.3002, 0.6924], ["N", 0.1892, 0.1532, 0.7979], ["O", 0.1645, 0.6565, 0.9075], ["O", 0.8728, 0.6826, 0.6414], ["O", 0.2971, 0.4861, 0.9154], ["N", 0.6606, 0.2699, 0.8581], ["O", 0.0748, 0.2226, 0.7496], ["O", 0.657, 0.7417, 0.8249], ["Si", 0.0009, 0.1845, 0.667], ["Si", 0.0167, 0.6459, 0.8926], ["Al", 0.3094, 0.6792, 0.7174], ["O", 0.6108, 0.8251, 0.7034], ["O", 0.1755, 0.8285, 0.9634], ["O", 0.4997, 0.5112, 0.6411], ["Al", 0.8456, 0.5288, 0.9445], ["O", 0.8719, 0.0257, 0.6877], ["O", 0.4166, 0.3549, 0.7522], ["Al", 0.5996, 0.654, 0.7108], ["O", 0.863, 0.6954, 0.9634], ["O", 0.9729, 0.8021, 0.6992], ["Si", 0.0597, 0.9766, 0.7903], ["O", 0.8356, 0.1511, 0.9629], ["Al", 0.3108, 0.1876, 0.6799], ["N", 0.051, 0.9085, 0.7578], ["Si", 0.3287, 0.8253, 0.656], ["O", 0.9103, 0.9708, 0.8035], ["Al", 0.7256, 0.9068, 0.7367], ["O", 0.8451, 0.653, 0.8157], ["O", 0.3696, 0.1953, 0.852], ["Si", 0.5631, 0.4444, 0.6651], ["Al", 0.5002, 0.6891, 0.9423], ["O", 0.356, 0.8375, 0.6923], ["Si", 0.7022, 0.6219, 0.8341], ["O", 0.3429, 0.6934, 0.9654], ["Al", 0.2833, 0.7969, 0.9375], ["O", 0.1308, 0.3074, 0.6445], ["O", 0.1835, 0.8258, 0.644], ["Si", 0.302, 0.6221, 0.8971], ["O", 0.4806, 0.9491, 0.8496], ["O", 0.7803, 0.0976, 0.7418], ["O", 0.5157, 0.0285, 0.9638], ["O", 0.6192, 0.1321, 0.7973], ["Al", 0.9536, 0.862, 0.9367], ["O", 0.0362, 0.1106, 0.8533], ["O", 0.4147, 0.5914, 0.7291], ["O", 0.9808, 0.512, 0.9635], ["Si", 0.9238, 0.7837, 0.7385], ["Al", 0.7694, 0.0057, 0.9379], ["O", 0.6887, 0.5903, 0.6848], ["Al", 0.4755, 0.2811, 0.725], ["O", 0.5031, 0.551, 0.9644], ["O", 0.6624, 0.8531, 0.6435], ["O", 0.751, 0.6529, 0.8688], ["O", 0.1255, 0.144, 0.6857], ["O", 0.0073, 0.2527, 0.8059], ["Al", 0.7749, 0.2923, 0.8906], ["O", 0.2541, 0.4399, 0.7797], ["O", 0.6998, 0.5259, 0.924], ["Si", 0.0566, 0.5967, 0.7629], ["O", 0.3308, 0.685, 0.6425], ["Al", 0.823, 0.4475, 0.7304], ["O", 0.0375, 0.6737, 0.8568], ["O", 0.8996, 0.5032, 0.6932], ["O", 0.0157, 0.9927, 0.9647], ["O", 0.6631, 0.8456, 0.9623], ["Si", 0.9222, 0.1009, 0.8249], ["Al", 0.2045, 0.1306, 0.8373], ["Si", 0.024, 0.4661, 0.6787], ["O", 0.5762, 0.4542, 0.8315], ["O", 0.958, 0.4197, 0.749], ["O", 0.4314, 0.7584, 0.8083], ["O", 0.4134, 0.7574, 0.9177], ["Al", 0.6201, 0.0462, 0.7666], ["O", 0.8536, 0.1559, 0.645], ["Al", 0.8703, 0.6421, 0.6772], ["O", 0.101, 0.8924, 0.8189], ["Si", 0.5279, 0.0532, 0.9269], ["O", 0.5323, 0.6044, 0.7792], ["O", 0.9942, 0.9904, 0.6425], ["Si", 0.6417, 0.58, 0.8964], ["Si", 0.5698, 0.75, 0.7963], ["O", 0.6107, 0.2278, 0.9178], ["O", 0.2098, 0.676, 0.748], ["O", 0.6787, 0.3764, 0.9644], ["Si", 0.4118, 0.7835, 0.8429], ["O", 0.6414, 0.8849, 0.7729], ["N", 0.3233, 0.6357, 0.8613], ["Si", 0.2504, 0.3278, 0.9315], ["O", 0.6506, 0.377, 0.6458], ["O", 0.4668, 0.9687, 0.6421], ["Al", 0.9941, 0.9582, 0.6806], ["O", 0.4831, 0.9645, 0.7404], ["Si", 0.0136, 0.713, 0.8231], ["Al", 0.5526, 0.3472, 0.9317], ["O", 0.3294, 0.1635, 0.6424], ["O", 0.9922, 0.7615, 0.911], ["O", 0.1744, 0.335, 0.9627], ["N", 0.7556, 0.7516, 0.7363], ["O", 0.7755, 0.0731, 0.8387], ["O", 0.5234, 0.408, 0.8872], ["N", 0.3734, 0.1004, 0.7064], ["Al", 0.6329, 0.1136, 0.8351], ["O", 0.3613, 0.9661, 0.9182], ["O", 0.8846, 0.9653, 0.9156], ["O", 0.6515, 0.3233, 0.7336]]}, "structure_after_r2scan": {"lattice_angstrom": [[9.228, 5.328, 0.0], [-9.228, 5.328, 0.0], [0.0, 0.0, 45.135]], "sites_fractional": [["Si", 0.9991, 0.4932, 0.6074], ["Si", 0.1666, 0.8305, 0.6069], ["Si", 0.9981, 0.9966, 0.6061], ["Si", 0.1599, 0.3248, 0.6084], ["Si", 0.3323, 0.6648, 0.606], ["Si", 0.3311, 0.1646, 0.6071], ["Si", 0.4994, 0.4998, 0.6058], ["Si", 0.6648, 0.8335, 0.6079], ["Si", 0.4942, 0.9941, 0.6066], ["Si", 0.662, 0.3371, 0.6091], ["Si", 0.8391, 0.6677, 0.6067], ["Si", 0.8351, 0.1615, 0.6083], ["C", 0.1632, 0.6623, 0.5932], ["C", 0.3312, 0.9982, 0.5928], ["C", 0.1647, 0.164, 0.5932], ["C", 0.3287, 0.4955, 0.5944], ["C", 0.4989, 0.8309, 0.5923], ["C", 0.4978, 0.3318, 0.5928], ["C", 0.6691, 0.6674, 0.5939], ["C", 0.8319, 0.9971, 0.5928], ["C", 0.6656, 0.1665, 0.597], ["C", 0.8331, 0.4967, 0.5942], ["C", 0.0028, 0.8336, 0.5929], ["C", 0.9977, 0.329, 0.5933], ["Si", 0.1657, 0.6658, 0.5514], ["Si", 0.3325, 0.9995, 0.5513], ["Si", 0.1663, 0.1665, 0.5515], ["Si", 0.3318, 0.4987, 0.5517], ["Si", 0.5, 0.8329, 0.5511], ["Si", 0.4998, 0.3329, 0.5514], ["Si", 0.6676, 0.6674, 0.5517], ["Si", 0.833, 0.9995, 0.5514], ["Si", 0.6667, 0.1669, 0.5525], ["Si", 0.833, 0.4989, 0.5518], ["Si", 0.001, 0.8339, 0.5511], ["Si", 0.9996, 0.3323, 0.5515], ["C", 0.1667, 0.5, 0.5375], ["C", 0.3333, 0.8333, 0.5375], ["C", 0.1667, 1.0, 0.5375], ["C", 0.3333, 0.3333, 0.5375], ["C", 0.5, 0.6667, 0.5375], ["C", 0.5, 0.1667, 0.5375], ["C", 0.6667, 0.5, 0.5375], ["C", 0.8333, 0.8333, 0.5375], ["C", 0.6667, 1.0, 0.5375], ["C", 0.8333, 0.3333, 0.5375], ["C", 0.0, 0.6667, 0.5375], ["C", 0.0, 0.1667, 0.5375], ["Si", 0.1667, 0.5, 0.4956], ["Si", 0.3333, 0.8333, 0.4956], ["Si", 0.1667, 1.0, 0.4956], ["Si", 0.3333, 0.3333, 0.4956], ["Si", 0.5, 0.6667, 0.4956], ["Si", 0.5, 0.1667, 0.4956], ["Si", 0.6667, 0.5, 0.4956], ["Si", 0.8333, 0.8333, 0.4956], ["Si", 0.6667, 1.0, 0.4956], ["Si", 0.8333, 0.3333, 0.4956], ["Si", 0.0, 0.6667, 0.4956], ["Si", 0.0, 0.1667, 0.4956], ["C", 0.1667, 0.6667, 0.4816], ["C", 0.3333, 0.0, 0.4816], ["C", 0.1667, 0.1667, 0.4816], ["C", 0.3333, 0.5, 0.4816], ["C", 0.5, 0.8333, 0.4816], ["C", 0.5, 0.3333, 0.4816], ["C", 0.6667, 0.6667, 0.4816], ["C", 0.8333, 0.0, 0.4816], ["C", 0.6667, 0.1667, 0.4816], ["C", 0.8333, 0.5, 0.4816], ["C", 0.0, 0.8333, 0.4816], ["C", 0.0, 0.3333, 0.4816], ["Si", 0.1667, 0.6667, 0.4398], ["Si", 0.3333, 0.0, 0.4398], ["Si", 0.1667, 0.1667, 0.4398], ["Si", 0.3333, 0.5, 0.4398], ["Si", 0.5, 0.8333, 0.4398], ["Si", 0.5, 0.3333, 0.4398], ["Si", 0.6667, 0.6667, 0.4398], ["Si", 0.8333, 0.0, 0.4398], ["Si", 0.6667, 0.1667, 0.4398], ["Si", 0.8333, 0.5, 0.4398], ["Si", 0.0, 0.8333, 0.4398], ["Si", 0.0, 0.3333, 0.4398], ["C", 1.0, 0.5, 0.426], ["C", 0.1667, 0.8333, 0.426], ["C", 0.0, 0.0, 0.426], ["C", 0.1667, 0.3333, 0.426], ["C", 0.3333, 0.6667, 0.426], ["C", 0.3333, 0.1667, 0.426], ["C", 0.5, 0.5, 0.426], ["C", 0.6667, 0.8333, 0.426], ["C", 0.5, 1.0, 0.426], ["C", 0.6667, 0.3333, 0.426], ["C", 0.8333, 0.6667, 0.426], ["C", 0.8333, 0.1667, 0.426], ["Si", 1.0, 0.5, 0.384], ["Si", 0.1667, 0.8333, 0.384], ["Si", 0.0, 0.0, 0.384], ["Si", 0.1667, 0.3333, 0.384], ["Si", 0.3333, 0.6667, 0.384], ["Si", 0.3333, 0.1667, 0.384], ["Si", 0.5, 0.5, 0.384], ["Si", 0.6667, 0.8333, 0.384], ["Si", 0.5, 1.0, 0.384], ["Si", 0.6667, 0.3333, 0.384], ["Si", 0.8333, 0.6667, 0.384], ["Si", 0.8333, 0.1667, 0.384], ["C", 0.1667, 0.6667, 0.37], ["C", 0.3333, 0.0, 0.37], ["C", 0.1667, 0.1667, 0.37], ["C", 0.3333, 0.5, 0.37], ["C", 0.5, 0.8333, 0.37], ["C", 0.5, 0.3333, 0.37], ["C", 0.6667, 0.6667, 0.37], ["C", 0.8333, 0.0, 0.37], ["C", 0.6667, 0.1667, 0.37], ["C", 0.8333, 0.5, 0.37], ["C", 0.0, 0.8333, 0.37], ["C", 0.0, 0.3333, 0.37], ["H", 0.1667, 0.6667, 0.3463], ["H", 0.3333, 0.0, 0.3463], ["H", 0.1667, 0.1667, 0.3463], ["H", 0.3333, 0.5, 0.3463], ["H", 0.5, 0.8333, 0.3463], ["H", 0.5, 0.3333, 0.3463], ["H", 0.6667, 0.6667, 0.3463], ["H", 0.8333, 0.0, 0.3463], ["H", 0.6667, 0.1667, 0.3463], ["H", 0.8333, 0.5, 0.3463], ["H", 0.0, 0.8333, 0.3463], ["H", 0.0, 0.3333, 0.3463], ["Si", 0.9972, 0.501, 0.9989], ["Si", 0.1644, 0.828, 0.9988], ["Si", 0.0017, 0.9952, 0.9997], ["Si", 0.1675, 0.3345, 0.9986], ["Si", 0.3319, 0.6701, 0.0014], ["Si", 0.3334, 0.169, 0.0054], ["Si", 0.4992, 0.5111, 0.9988], ["Si", 0.6682, 0.837, 0.999], ["Si", 0.5039, 0.0055, 0.9999], ["Si", 0.6703, 0.3386, 0.0006], ["Si", 0.8356, 0.6714, 0.0011], ["Si", 0.8349, 0.1639, 0.9978], ["C", 0.1644, 0.6653, 0.0144], ["C", 0.3328, 0.0004, 0.013], ["C", 0.166, 0.1671, 0.0135], ["C", 0.331, 0.501, 0.014], ["C", 0.5024, 0.8378, 0.0139], ["C", 0.5003, 0.3386, 0.0125], ["C", 0.6682, 0.6708, 0.0137], ["C", 0.836, 0.9998, 0.0134], ["C", 0.6702, 0.1707, 0.0133], ["C", 0.8334, 0.5032, 0.0147], ["C", 0.003, 0.8331, 0.0148], ["C", 0.0001, 0.3336, 0.012], ["Si", 0.1653, 0.6657, 0.0557], ["Si", 0.3327, 0.9993, 0.0559], ["Si", 0.166, 0.1666, 0.0561], ["Si", 0.3324, 0.5001, 0.0555], ["Si", 0.5012, 0.8345, 0.0556], ["Si", 0.5002, 0.3347, 0.0559], ["Si", 0.6669, 0.6679, 0.0555], ["Si", 0.8333, 0.9993, 0.0552], ["Si", 0.6682, 0.1674, 0.0553], ["Si", 0.8339, 0.5007, 0.0559], ["Si", 0.0003, 0.8326, 0.0559], ["Si", 0.0001, 0.3337, 0.0547], ["C", 0.1667, 0.5, 0.0696], ["C", 0.3333, 0.8333, 0.0696], ["C", 0.1667, 1.0, 0.0696], ["C", 0.3333, 0.3333, 0.0696], ["C", 0.5, 0.6667, 0.0696], ["C", 0.5, 0.1667, 0.0696], ["C", 0.6667, 0.5, 0.0696], ["C", 0.8333, 0.8333, 0.0696], ["C", 0.6667, 1.0, 0.0696], ["C", 0.8333, 0.3333, 0.0696], ["C", 0.0, 0.6667, 0.0696], ["C", 0.0, 0.1667, 0.0696], ["Si", 0.1667, 0.5, 0.1116], ["Si", 0.3333, 0.8333, 0.1116], ["Si", 0.1667, 1.0, 0.1116], ["Si", 0.3333, 0.3333, 0.1116], ["Si", 0.5, 0.6667, 0.1116], ["Si", 0.5, 0.1667, 0.1116], ["Si", 0.6667, 0.5, 0.1116], ["Si", 0.8333, 0.8333, 0.1116], ["Si", 0.6667, 1.0, 0.1116], ["Si", 0.8333, 0.3333, 0.1116], ["Si", 0.0, 0.6667, 0.1116], ["Si", 0.0, 0.1667, 0.1116], ["C", 0.1667, 0.6667, 0.1255], ["C", 0.3333, 0.0, 0.1255], ["C", 0.1667, 0.1667, 0.1255], ["C", 0.3333, 0.5, 0.1255], ["C", 0.5, 0.8333, 0.1255], ["C", 0.5, 0.3333, 0.1255], ["C", 0.6667, 0.6667, 0.1255], ["C", 0.8333, 0.0, 0.1255], ["C", 0.6667, 0.1667, 0.1255], ["C", 0.8333, 0.5, 0.1255], ["C", 0.0, 0.8333, 0.1255], ["C", 0.0, 0.3333, 0.1255], ["Si", 0.1667, 0.6667, 0.1674], ["Si", 0.3333, 0.0, 0.1674], ["Si", 0.1667, 0.1667, 0.1674], ["Si", 0.3333, 0.5, 0.1674], ["Si", 0.5, 0.8333, 0.1674], ["Si", 0.5, 0.3333, 0.1674], ["Si", 0.6667, 0.6667, 0.1674], ["Si", 0.8333, 0.0, 0.1674], ["Si", 0.6667, 0.1667, 0.1674], ["Si", 0.8333, 0.5, 0.1674], ["Si", 0.0, 0.8333, 0.1674], ["Si", 0.0, 0.3333, 0.1674], ["C", 1.0, 0.5, 0.1812], ["C", 0.1667, 0.8333, 0.1812], ["C", 0.0, 0.0, 0.1812], ["C", 0.1667, 0.3333, 0.1812], ["C", 0.3333, 0.6667, 0.1812], ["C", 0.3333, 0.1667, 0.1812], ["C", 0.5, 0.5, 0.1812], ["C", 0.6667, 0.8333, 0.1812], ["C", 0.5, 1.0, 0.1812], ["C", 0.6667, 0.3333, 0.1812], ["C", 0.8333, 0.6667, 0.1812], ["C", 0.8333, 0.1667, 0.1812], ["Si", 1.0, 0.5, 0.2231], ["Si", 0.1667, 0.8333, 0.2231], ["Si", 0.0, 0.0, 0.2231], ["Si", 0.1667, 0.3333, 0.2231], ["Si", 0.3333, 0.6667, 0.2231], ["Si", 0.3333, 0.1667, 0.2231], ["Si", 0.5, 0.5, 0.2231], ["Si", 0.6667, 0.8333, 0.2231], ["Si", 0.5, 1.0, 0.2231], ["Si", 0.6667, 0.3333, 0.2231], ["Si", 0.8333, 0.6667, 0.2231], ["Si", 0.8333, 0.1667, 0.2231], ["C", 0.1667, 0.6667, 0.2371], ["C", 0.3333, 0.0, 0.2371], ["C", 0.1667, 0.1667, 0.2371], ["C", 0.3333, 0.5, 0.2371], ["C", 0.5, 0.8333, 0.2371], ["C", 0.5, 0.3333, 0.2371], ["C", 0.6667, 0.6667, 0.2371], ["C", 0.8333, 0.0, 0.2371], ["C", 0.6667, 0.1667, 0.2371], ["C", 0.8333, 0.5, 0.2371], ["C", 0.0, 0.8333, 0.2371], ["C", 0.0, 0.3333, 0.2371], ["H", 0.1667, 0.6667, 0.2608], ["H", 0.3333, 0.0, 0.2608], ["H", 0.1667, 0.1667, 0.2608], ["H", 0.3333, 0.5, 0.2608], ["H", 0.5, 0.8333, 0.2608], ["H", 0.5, 0.3333, 0.2608], ["H", 0.6667, 0.6667, 0.2608], ["H", 0.8333, 0.0, 0.2608], ["H", 0.6667, 0.1667, 0.2608], ["H", 0.8333, 0.5, 0.2608], ["H", 0.0, 0.8333, 0.2608], ["H", 0.0, 0.3333, 0.2608], ["Al", 0.9773, 0.0914, 0.8925], ["O", 0.6139, 0.0461, 0.6901], ["O", 0.3725, 0.2708, 0.9431], ["O", 0.1398, 0.1684, 0.9107], ["O", 0.0577, 0.6107, 0.7979], ["Si", 0.3849, 0.4576, 0.7595], ["O", 0.9259, 0.6029, 0.746], ["Si", 0.5288, 0.286, 0.8565], ["O", 0.1774, 0.5465, 0.6917], ["N", 0.4523, 0.3629, 0.6929], ["Si", 0.4644, 0.9979, 0.708], ["Al", 0.9392, 0.2217, 0.7336], ["O", 0.5793, 0.6523, 0.9082], ["O", 0.8761, 0.443, 0.9021], ["Si", 0.1266, 0.2385, 0.7838], ["O", 0.8687, 0.1684, 0.9004], ["Al", 0.6803, 0.9382, 0.6761], ["O", 0.0015, 0.4781, 0.6443], ["O", 0.6168, 0.9721, 0.9169], ["O", 0.976, 0.2799, 0.6923], ["N", 0.1801, 0.1251, 0.7983], ["O", 0.1492, 0.6215, 0.9077], ["O", 0.8771, 0.6834, 0.6417], ["O", 0.2754, 0.4441, 0.9131], ["N", 0.6505, 0.2284, 0.8595], ["O", 0.064, 0.1929, 0.7505], ["O", 0.6436, 0.7034, 0.8248], ["Si", 0.9979, 0.164, 0.6651], ["Si", 0.0006, 0.6064, 0.8927], ["Al", 0.3067, 0.6583, 0.7173], ["O", 0.6021, 0.7949, 0.704], ["O", 0.1644, 0.8127, 0.9632], ["O", 0.5012, 0.5022, 0.6417], ["Al", 0.8438, 0.5243, 0.9442], ["O", 0.8677, 0.0061, 0.6874], ["O", 0.3996, 0.3221, 0.7517], ["Al", 0.5906, 0.62, 0.711], ["O", 0.8487, 0.6805, 0.9642], ["O", 0.973, 0.7855, 0.699], ["Si", 0.0525, 0.9508, 0.7899], ["O", 0.8283, 0.1411, 0.9626], ["Al", 0.311, 0.179, 0.6802], ["N", 0.0486, 0.8834, 0.7577], ["Si", 0.3266, 0.8191, 0.6561], ["O", 0.9011, 0.9405, 0.8032], ["Al", 0.7172, 0.8739, 0.7378], ["O", 0.8403, 0.628, 0.8154], ["O", 0.3627, 0.1581, 0.8514], ["Si", 0.5654, 0.433, 0.6648], ["Al", 0.5087, 0.6843, 0.9414], ["O", 0.3495, 0.8209, 0.6924], ["Si", 0.694, 0.5869, 0.8337], ["O", 0.3385, 0.6859, 0.9656], ["Al", 0.2666, 0.7647, 0.9378], ["O", 0.1309, 0.2991, 0.6447], ["O", 0.1825, 0.8228, 0.6443], ["Si", 0.2853, 0.5849, 0.897], ["O", 0.4726, 0.9072, 0.8498], ["O", 0.7725, 0.0657, 0.7426], ["O", 0.5029, 0.0196, 0.9644], ["O", 0.6098, 0.0938, 0.7987], ["Al", 0.9452, 0.8379, 0.9385], ["O", 0.03, 0.0754, 0.8538], ["O", 0.4053, 0.5643, 0.7294], ["O", 0.9771, 0.5051, 0.9633], ["Si", 0.9206, 0.7595, 0.7383], ["Al", 0.7759, 0.0101, 0.9344], ["O", 0.6936, 0.5746, 0.6843], ["Al", 0.475, 0.2632, 0.7251], ["O", 0.4984, 0.5418, 0.964], ["O", 0.6594, 0.844, 0.6433], ["O", 0.7421, 0.6198, 0.8683], ["O", 0.1247, 0.1291, 0.6861], ["O", 0.9989, 0.2221, 0.807], ["Al", 0.7598, 0.2501, 0.8927], ["O", 0.2429, 0.4118, 0.7798], ["O", 0.6912, 0.5003, 0.9233], ["Si", 0.0534, 0.5721, 0.763], ["O", 0.3291, 0.68, 0.6424], ["Al", 0.8221, 0.4259, 0.7299], ["O", 0.0272, 0.6492, 0.8575], ["O", 0.8998, 0.4848, 0.6931], ["O", 0.0116, 0.9789, 0.9645], ["O", 0.6636, 0.838, 0.9617], ["Si", 0.9158, 0.0691, 0.8256], ["Al", 0.196, 0.0854, 0.8368], ["Si", 0.0235, 0.446, 0.6784], ["O", 0.5748, 0.4169, 0.8311], ["O", 0.9539, 0.3943, 0.749], ["O", 0.4164, 0.7169, 0.8082], ["O", 0.3965, 0.7204, 0.917], ["Al", 0.6115, 0.0142, 0.7673], ["O", 0.855, 0.1507, 0.6445], ["Al", 0.8737, 0.6256, 0.6765], ["O", 0.096, 0.8699, 0.8199], ["Si", 0.5094, 0.0245, 0.9279], ["O", 0.5224, 0.5689, 0.7788], ["O", 0.9946, 0.9979, 0.6428], ["Si", 0.629, 0.5482, 0.8954], ["Si", 0.5568, 0.7128, 0.7962], ["O", 0.5976, 0.1986, 0.9186], ["O", 0.2063, 0.652, 0.748], ["O", 0.677, 0.3636, 0.9647], ["Si", 0.396, 0.7412, 0.8429], ["O", 0.6269, 0.8489, 0.773], ["N", 0.2991, 0.5939, 0.8608], ["Si", 0.2406, 0.2988, 0.9322], ["O", 0.6528, 0.3675, 0.6454], ["O", 0.4635, 0.9634, 0.6424], ["Al", 0.9932, 0.9427, 0.6808], ["O", 0.475, 0.9446, 0.7409], ["Si", 0.0078, 0.6884, 0.8235], ["Al", 0.5489, 0.3235, 0.9334], ["O", 0.3329, 0.1655, 0.6425], ["O", 0.9673, 0.7085, 0.9148], ["O", 0.1688, 0.3184, 0.9629], ["N", 0.7503, 0.7216, 0.7364], ["O", 0.7721, 0.0421, 0.8409], ["O", 0.5143, 0.3756, 0.8864], ["N", 0.3755, 0.0878, 0.7052], ["Al", 0.6237, 0.0739, 0.8363], ["O", 0.3446, 0.933, 0.9184], ["O", 0.8749, 0.931, 0.9155], ["O", 0.6497, 0.3055, 0.7339]]}, "definitions": "The barrier for holes is the channel's valence edge less the insulator's, and that for electrons is the insulator's conduction edge less the channel's. By our own rule, the glass's valence edge passes over one filled level for every 20 anions, which in oxides usually puts it 0.2 to 0.7 eV under the highest, and with nitrogen can put it further. Its conduction edge passes over up to as many empty levels that are spread over fewer than ten atoms.", "run_times": ["r²SCAN and HSE06 on the channel's crystal (8 atoms): 8 s on 16 vCPUs (Intel Xeon).", "melt, quench and vibrations of the glass with PET-MAD, 6 runs (123 atoms): 2,632 to 2,763 s each on 4 vCPUs (AMD EPYC).", "r²SCAN relaxation of the glass in the DFT code, 6 runs (123 atoms): 181 to 323 s each on 16 vCPUs (AMD EPYC, Intel Xeon).", "levels of the glass in the DFT code, once with HSE06 and twice with dielectric-dependent PBE0, 6 runs (123 atoms): 155 to 327 s each on 16 vCPUs (AMD EPYC).", "melt and quench of the insulator on the channel with PET-MAD, 10 runs (292 atoms): 1,118 to 3,068 s each on 16 vCPUs (AMD EPYC).", "r²SCAN relaxation of the stack in the DFT code, 10 runs (388 atoms): 164 to 486 s each on 16 vCPUs (AMD EPYC, Intel Xeon)."]}